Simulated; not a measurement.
{"formula": "PdCu3", "space_group": "Pm-3m", "property": "shifts of the vibrations at Γ with pressure", "method": {"name": "harmonic modes at Γ, from force constants by perturbation theory in r²SCAN, in cells with 2% less and more volume, with the shape and atoms relaxed", "program": "The DFT code, with our own scripts for the modes and their slopes", "known_error": "In our only test on a metal, Sb, the slope was nearly twice the measured one, while in 14 insulators without moments, half of 62 measured slopes, all under 10 cm⁻¹ per GPa, were met within 0.4."}, "notes": ["A Grüneisen parameter is −d ln ν/d ln V, and a slope is that times the frequency over the bulk modulus, both at zero pressure and 0 K.", "In our tests, two codes' Grüneisen parameters differed by up to 0.15 for lines above 170 cm⁻¹, and mostly by up to 0.4 for those from 90 to 150, and none under 90 was compared. For a line near 90 cm⁻¹ that pressure softens fast, they were −5.9 and −4.4.", "The k-points can move a metal's low modes far: in our tests a denser mesh raised one by half in one metal, and made a large imaginary one real in another."], "caution": "Some of these results are doubtful; see the notes after them.", "structure": {"cell": {"a": 3.673}, "sites": [["Pd", "1a", 0, 0, 0], ["Cu", "3c", 0, 0.5, 0.5]], "relaxed_in": "r²SCAN", "starting_structure": "a measured one from the Crystallography Open Database"}, "values": {"highest_mode_slope_cm-1_per_GPa": 3.5, "highest_mode_gruneisen_parameter": 2.41, "least_gruneisen_parameter_of_modes_from_50_cm-1": 2.1, "modes": [{"frequency_cm-1": 147, "symmetry": "T1u", "allowed_in": "infrared", "gruneisen_parameter": 2.1, "slope_cm-1_per_GPa": 1.8, "kinetic_energy_and_motion": "Cu 70%, Pd 30%"}, {"frequency_cm-1": 179, "symmetry": "T2u", "allowed_in": "neither Raman nor infrared", "gruneisen_parameter": 2.19, "slope_cm-1_per_GPa": 2.3, "kinetic_energy_and_motion": "Cu 100%"}, {"frequency_cm-1": 243, "symmetry": "T1u", "allowed_in": "infrared", "gruneisen_parameter": 2.41, "slope_cm-1_per_GPa": 3.5, "kinetic_energy_and_motion": "Cu 66%, Pd 34%"}], "bulk_modulus_GPa": 169}, "ground_state": {"method": "r²SCAN", "program": "dft", "energy_above_hull_meV_per_atom": 0, "magnetic_order": "none"}, "notes_on_the_results": {"notes": ["If it's really a metal, free electrons largely hide the infrared lines.", "A separate calculation of its harmonic spectrum, by frozen waves, found no imaginary mode at its own wavevectors."]}, "run_times": {"this_property": ["r²SCAN relaxation in a fixed cell, 3 runs (4 atoms, 4,394 k-points, 1 step): 14 to 27 s each on 4 vCPUs (Intel Xeon), summing to 63 s.", "r²SCAN DFPT Γ-point phonons with their ground state, 3 runs (4 atoms, 4,394 k-points): 2.2 to 7.1 min each on 16 vCPUs, summing to 12 min.", "Together these used 3.1 vCPU-hours."]}}